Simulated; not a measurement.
{"formula": "Ba2AuIn7", "space_group": "P4mm", "property": "Mössbauer parameters", "of": {"nucleus": "197Au"}, "method": {"name": "r²SCAN", "program": "dft", "known_error": "Those of linear gold(I) were 11 to 38% too small, and those of square-planar gold(III) up to 1.9 mm/s off, most of all where the measured one is near zero."}, "notes": ["Spin–orbit coupling is left out, which can move the gradients at and beside Au and In. In our tests it moved some heavy elements' by next to nothing, and Bi's in Bi₂Se₃ by over half.", "The line was fitted to shifts from −1.47 to +2.45 mm/s, so one outside that range may be further off."], "caution": "The crystal's structure or ground state is in some doubt; see the notes after the results.", "structure": {"cell": {"a": 4.888, "c": 12.14}, "sites": [["Ba", "1a", 0, 0, 0], ["Ba", "1b", 0.5, 0.5, 0.494], ["Au", "1a", 0, 0, 0.3731], ["In", "1a", 0, 0, 0.5983], ["In", "1b", 0.5, 0.5, 0.1152], ["In", "1b", 0.5, 0.5, 0.8805], ["In", "2c", 0.5, 0, 0.2574], ["In", "2c", 0.5, 0, 0.7423]], "relaxed_in": "r²SCAN", "starting_structure": "a guess, made by putting other elements into another crystal's structure, and relaxing or resizing it with learned potentials"}, "values": {"sites": {"Au": {"isomer_shift_mm_per_s": null, "quadrupole_splitting_mm_per_s": -0.64, "Vzz_1e21_V_per_m2": -6.0, "asymmetry": 0, "Vzz_axis": "along c (towards a neighbouring In)"}}}, "ground_state": {"method": "r²SCAN", "program": "dft", "energy_above_hull_meV_per_atom": 0, "magnetic_order": "none"}, "notes_on_the_results": {"notes": ["The parameters are for atoms at rest. Velocities are for the γ ray of 77.3 keV. The splitting has the sign of eQVzz, for the ground level's tabulated quadrupole moment Q of +547 mb (Stone, IAEA, INDC(NDS)-0833, 2021).", "At Au the isomer shift comes out as +3.29 mm/s.", "At Au, a coarser mesh of k-points changes the quadrupole splitting by 0.03 mm/s.", "By Löwdin's projections in the DFT code, Au's d orbitals hold 9.64 electrons, and dxy + dx²−y² − (dxz + dyz)/2 − dz² is −0.01, with z along the axis of Vzz. These counts move charge from anions to cations, so they compare only between sites with like neighbours, and to about 0.03 electron. A positive imbalance makes Vzz more positive, but uneven p orbitals, which aren't counted, often outweigh it.", "The isomer shift is against a source in Pt, from the density at the nucleus by a straight line that is fitted to the measured shifts of 12 sites. It misses those by nearly a fifth of their range, so the shift isn't given as a value.", "The remaining notes are on the crystal's structure and ground state.", "Learned potentials relaxed some other structures of this formula and put them higher, and DFT didn't calculate them, so one may still be lower."]}, "run_times": {"this_property": ["r²SCAN single point with electric field gradients (10 atoms, 1,440 k-points): 2.2 min on 4 vCPUs (Intel Xeon).", "r²SCAN single point with electric field gradients on a coarser k-mesh as a check (10 atoms, 648 k-points): 80 s on 4 vCPUs (Intel Xeon).", "r²SCAN single point (10 atoms, 294 k-points): 33 s on 4 vCPUs (AMD EPYC).", "Together these used 16 vCPU-minutes."]}}